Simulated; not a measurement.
{"formula": "BaPdZrS3", "space_group": "P2_1/m", "property": "plasma frequency and Fermi velocity", "method": {"name": "r²SCAN", "program": "The DFT code and BoltzTraP2 26.3.1", "known_error": "In our tests on 28 metals, its plasma frequencies missed the measured ones by 13% in the median and were mostly too high, most of all in the magnets Fe and FeSn, at 1.7 and 2.6 times the measured."}, "notes": ["BoltzTraP2 interpolated the bands from 576 irreducible k-points. The sums over the Fermi surface are at 300 K, without spin–orbit coupling. The plasma frequency is Drude's, unscreened. All electrons are taken to have one mean free path λ, which isn't calculated. Correlations that make electrons heavier are left out."], "caution": "Some of these results are doubtful; see the notes after them.", "structure": {"cell": {"a": 7.917, "b": 3.886, "c": 9.248, "beta": 109.28}, "sites": [["Ba", "2e", 0.2393, 0.25, 0.2761], ["Pd", "2e", 0.0833, 0.25, 0.6148], ["Zr", "2e", 0.7003, 0.25, 0.1702], ["S", "2e", 0.1004, 0.25, 0.8752], ["S", "2e", 0.5438, 0.25, 0.8654], ["S", "2e", 0.7356, 0.25, 0.4491]], "relaxed_in": "r²SCAN", "starting_structure": "a calculated one from the Alexandria database"}, "values": {"plasma_frequency_eV": 0.31, "rms_fermi_velocity_1e5_m_per_s": 1.67, "resistivity_times_mean_free_path_1e-16_ohm_m2": 940, "lowest_plasma_frequency_eV": 0.19, "highest_plasma_frequency_eV": 0.42, "resistivity_times_mean_free_path_along_best_axis_1e-16_ohm_m2": 543, "resistivity_times_mean_free_path_along_worst_axis_1e-16_ohm_m2": null}, "ground_state": {"method": "r²SCAN", "program": "dft", "energy_above_hull_meV_per_atom": 36, "magnetic_order": "none"}, "notes_on_the_results": {"notes": ["The plasma frequency is 0.42 eV along b, 0.29 at 4° from the normal to the bc plane and 0.19 at 4° from c, with a root mean square of 0.31. On their own k-mesh, these sums have 0.030 states per eV and atom at the Fermi level.", "The resistivity times λ is 543 × 10⁻¹⁶ Ω m² along b, 1100 at 5° from the normal to the bc plane and 2100 at 5° from c, with a harmonic mean of 940. A product of over 999 isn't given as a value, since it is only rough, and the k-mesh's noise can make it far too low.", "A plasma frequency under 0.2 eV may be mostly the k-mesh's noise.", "In this method it has few carriers, whose number rests on a slight overlap of the bands, so these figures are only rough.", "The remaining notes are on the crystal's structure and ground state.", "The ground state's bands, in r²SCAN, touch or overlap only slightly, and that functional can close a real gap."]}, "run_times": {"this_property": ["r²SCAN single point with band energies, 5 runs (12 atoms, 180 k-points): from 8 s (bands at 80 k-points) to 28 s (bands at 576 k-points) on 16 vCPUs (AMD EPYC), summing to 91 s.", "BoltzTraP2, band interpolation and Boltzmann transport, 3 runs (12 atoms, 4 bands): from 3 s (80 irreducible k-points) to 3 s (576 irreducible k-points) on 4 vCPUs (AMD EPYC), summing to 9 s.", "Together these used 25 vCPU-minutes."]}}